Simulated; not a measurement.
{"series": "A free film of a compound in the phase rutile (P4₂/mnm) with (101) faces, 4 layers of cations thick, at its crystal's own lattice, bare", "what_changes": "the compound", "about": "These values are gathered from the members' own records, and the series may have further members that aren't given here. A pair of members is compared in the methods that have both. The methods disagree on it if two put it in opposite orders, each by more than any stated margin, and it's otherwise too close to tell if one is within that margin. Signs are counted likewise. A percentage is null where the mean size is within the margin. Agreement between methods doesn't show that they're right.", "quantities": [{"quantity": "the mean surface energy of its two faces, in J/m²", "methods_and_checks": ["Single points, in VASP unless another code is named, on r²SCAN+rVV10 structures that the learned potential PET-MAD searched, at 0 K with static nuclei. One-shot HSE06 is HSE06's energy and levels on r²SCAN+rVV10's orbitals, without self-consistency. r²SCAN+rVV10's bare surface energies, as means over Wulff shapes, against 17 measured on oxides, nearly all by calorimetry on powders: 28% off on average (our mark is 25%), and 7 are too large in size; the changes between them are 79% off (mark 50%), and 37 of 49 go the right way. This missed our marks. The measurements disagree too: monoclinic ZrO2 has 3.45 J/m² by its heat of solution (Radha et al., 2009), and 1.93 by that of adsorbing water (Drazin and Castro, 2015). r²SCAN+rVV10's shifts of the outer atoms, against 18 from diffraction on TiO2, Al2O3, MgO and ZnO: 64% off on average (our mark is 40%), and 12 are too large in size; 16 of 18 have the right sign. This missed our marks. A search with twice the effort, from another seed, found a lower form, by over 0.02 J/m², in 0 of 40 bare films that keep their phase. The largest gain was 0.00 J/m², or 0% of their mean surface energy. The records give the forms so found, but a film with no such start may have missed as much."], "members": [{"member": "TiO2", "r²SCAN+rVV10": 1.434, "r²SCAN": 1.213, "PBEsol": 1.103, "LDA": 1.338, "one-shot HSE06": 1.077, "HSE06": 1.089}, {"member": "SnO2", "r²SCAN+rVV10": 1.924, "r²SCAN": 1.717, "PBEsol": 1.55, "LDA": 1.793, "one-shot HSE06": 1.634}, {"member": "GeO2", "r²SCAN+rVV10": 2.055, "r²SCAN": 1.787, "PBEsol": 1.602, "LDA": 1.936, "one-shot HSE06": 1.603}], "agreement": {"margin": 0.02, "all methods": {"on_each_member's_sign": {"agree": 3, "disagree": 0}, "on_each_pair's_order": {"agree": 2, "disagree": 1}}, "r²SCAN against r²SCAN+rVV10": {"on_each_member's_sign": {"agree": 3, "disagree": 0}, "on_each_pair's_order": {"agree": 3, "disagree": 0}, "mean_difference": -0.232, "mean_absolute_difference_as_percent_of_the_mean_size": 12.9, "mean_absolute_difference_in_changes_between_members_as_percent_of_their_mean_size": 9.8}, "PBEsol against r²SCAN+rVV10": {"on_each_member's_sign": {"agree": 3, "disagree": 0}, "on_each_pair's_order": {"agree": 3, "disagree": 0}, "mean_difference": -0.386, "mean_absolute_difference_as_percent_of_the_mean_size": 21.4, "mean_absolute_difference_in_changes_between_members_as_percent_of_their_mean_size": 19.6}, "LDA against r²SCAN+rVV10": {"on_each_member's_sign": {"agree": 3, "disagree": 0}, "on_each_pair's_order": {"agree": 3, "disagree": 0}, "mean_difference": -0.115, "mean_absolute_difference_as_percent_of_the_mean_size": 6.4, "mean_absolute_difference_in_changes_between_members_as_percent_of_their_mean_size": 5.6}, "one-shot HSE06 against r²SCAN+rVV10": {"on_each_member's_sign": {"agree": 3, "disagree": 0}, "on_each_pair's_order": {"agree": 2, "disagree": 1}, "mean_difference": -0.366, "mean_absolute_difference_as_percent_of_the_mean_size": 20.3, "mean_absolute_difference_in_changes_between_members_as_percent_of_their_mean_size": 26.1}}}, {"quantity": "the film's energy over the compound's usual crystal, in meV per cation", "methods_and_checks": ["Single points, in VASP unless another code is named, on r²SCAN+rVV10 structures that the learned potential PET-MAD searched, at 0 K with static nuclei. One-shot HSE06 is HSE06's energy and levels on r²SCAN+rVV10's orbitals, without self-consistency. r²SCAN+rVV10's bare surface energies, as means over Wulff shapes, against 17 measured on oxides, nearly all by calorimetry on powders: 28% off on average (our mark is 25%), and 7 are too large in size; the changes between them are 79% off (mark 50%), and 37 of 49 go the right way. This missed our marks. The measurements disagree too: monoclinic ZrO2 has 3.45 J/m² by its heat of solution (Radha et al., 2009), and 1.93 by that of adsorbing water (Drazin and Castro, 2015). r²SCAN+rVV10's shifts of the outer atoms, against 18 from diffraction on TiO2, Al2O3, MgO and ZnO: 64% off on average (our mark is 40%), and 12 are too large in size; 16 of 18 have the right sign. This missed our marks. A search with twice the effort, from another seed, found a lower form, by over 0.02 J/m², in 0 of 40 bare films that keep their phase. The largest gain was 0.00 J/m², or 0% of their mean surface energy. The records give the forms so found, but a film with no such start may have missed as much."], "members": [{"member": "TiO2", "r²SCAN+rVV10": 559.2, "r²SCAN": 473.0, "PBEsol": 429.9, "LDA": 521.9, "one-shot HSE06": 420.0, "HSE06": 424.8}, {"member": "SnO2", "r²SCAN+rVV10": 816.0, "r²SCAN": 728.5, "PBEsol": 657.7, "LDA": 760.8, "one-shot HSE06": 693.2}, {"member": "GeO2", "r²SCAN+rVV10": 742.7, "r²SCAN": 645.8, "PBEsol": 579.2, "LDA": 699.9, "one-shot HSE06": 579.3}], "agreement": {"margin": 3.0, "all methods": {"on_each_member's_sign": {"agree": 3, "disagree": 0}, "on_each_pair's_order": {"agree": 3, "disagree": 0}}, "r²SCAN against r²SCAN+rVV10": {"on_each_member's_sign": {"agree": 3, "disagree": 0}, "on_each_pair's_order": {"agree": 3, "disagree": 0}, "mean_difference": -90.2, "mean_absolute_difference_as_percent_of_the_mean_size": 12.8, "mean_absolute_difference_in_changes_between_members_as_percent_of_their_mean_size": 4.2}, "PBEsol against r²SCAN+rVV10": {"on_each_member's_sign": {"agree": 3, "disagree": 0}, "on_each_pair's_order": {"agree": 3, "disagree": 0}, "mean_difference": -150.0, "mean_absolute_difference_as_percent_of_the_mean_size": 21.3, "mean_absolute_difference_in_changes_between_members_as_percent_of_their_mean_size": 13.3}, "LDA against r²SCAN+rVV10": {"on_each_member's_sign": {"agree": 3, "disagree": 0}, "on_each_pair's_order": {"agree": 3, "disagree": 0}, "mean_difference": -45.1, "mean_absolute_difference_as_percent_of_the_mean_size": 6.4, "mean_absolute_difference_in_changes_between_members_as_percent_of_their_mean_size": 7.0}, "one-shot HSE06 against r²SCAN+rVV10": {"on_each_member's_sign": {"agree": 3, "disagree": 0}, "on_each_pair's_order": {"agree": 3, "disagree": 0}, "mean_difference": -142.0, "mean_absolute_difference_as_percent_of_the_mean_size": 20.1, "mean_absolute_difference_in_changes_between_members_as_percent_of_their_mean_size": 15.8}}}, {"quantity": "the film's gap, in eV", "methods_and_checks": ["Single points, in VASP unless another code is named, on r²SCAN+rVV10 structures that the learned potential PET-MAD searched, at 0 K with static nuclei. One-shot HSE06 is HSE06's energy and levels on r²SCAN+rVV10's orbitals, without self-consistency. The crystals' ionisation energies in HSE06, one-shot or self-consistent, against 9 from photoemission on oxides and GaN: 7% off on average (our mark is 10%), and 3 are too large in size; the changes between them are 71% off (mark 50%), and 24 of 27 go the right way. This missed our marks. A search with twice the effort, from another seed, found a lower form, by over 0.02 J/m², in 0 of 40 bare films that keep their phase. The largest gain was 0.00 J/m², or 0% of their mean surface energy. The records give the forms so found, but a film with no such start may have missed as much. One-shot gaps are wider than self-consistent ones by 10% in TiO2, 32% in CeO2, and within 5% of them in our other compounds that had both."], "members": [{"member": "TiO2", "r²SCAN+rVV10": 2.51, "one-shot HSE06": 4.14, "HSE06": 3.72}, {"member": "SnO2", "r²SCAN+rVV10": 1.3, "one-shot HSE06": 2.32}, {"member": "GeO2", "r²SCAN+rVV10": 2.17, "one-shot HSE06": 3.38}], "agreement": {"margin": 0.05, "all methods": {"on_each_member's_sign": {"agree": 3, "disagree": 0}, "on_each_pair's_order": {"agree": 3, "disagree": 0}}, "one-shot HSE06 against r²SCAN+rVV10": {"on_each_member's_sign": {"agree": 3, "disagree": 0}, "on_each_pair's_order": {"agree": 3, "disagree": 0}, "mean_difference": 1.29, "mean_absolute_difference_as_percent_of_the_mean_size": 64.5, "mean_absolute_difference_in_changes_between_members_as_percent_of_their_mean_size": 50.4}}}, {"quantity": "the crystal's ionisation energy through the film's faces, as their mean, in eV", "methods_and_checks": ["Single points, in VASP unless another code is named, on r²SCAN+rVV10 structures that the learned potential PET-MAD searched, at 0 K with static nuclei. One-shot HSE06 is HSE06's energy and levels on r²SCAN+rVV10's orbitals, without self-consistency. The crystals' ionisation energies in HSE06, one-shot or self-consistent, against 9 from photoemission on oxides and GaN: 7% off on average (our mark is 10%), and 3 are too large in size; the changes between them are 71% off (mark 50%), and 24 of 27 go the right way. This missed our marks. A search with twice the effort, from another seed, found a lower form, by over 0.02 J/m², in 0 of 40 bare films that keep their phase. The largest gain was 0.00 J/m², or 0% of their mean surface energy. The records give the forms so found, but a film with no such start may have missed as much. One-shot gaps are wider than self-consistent ones by 10% in TiO2, 32% in CeO2, and within 5% of them in our other compounds that had both."], "members": [{"member": "TiO2", "r²SCAN+rVV10": 6.89, "one-shot HSE06": 7.57, "HSE06": 7.59}, {"member": "SnO2", "r²SCAN+rVV10": 7.89, "one-shot HSE06": 8.76}, {"member": "GeO2", "r²SCAN+rVV10": 7.76, "one-shot HSE06": 8.65}], "agreement": {"margin": 0.05, "all methods": {"on_each_member's_sign": {"agree": 3, "disagree": 0}, "on_each_pair's_order": {"agree": 3, "disagree": 0}}, "one-shot HSE06 against r²SCAN+rVV10": {"on_each_member's_sign": {"agree": 3, "disagree": 0}, "on_each_pair's_order": {"agree": 3, "disagree": 0}, "mean_difference": 0.813, "mean_absolute_difference_as_percent_of_the_mean_size": 10.8, "mean_absolute_difference_in_changes_between_members_as_percent_of_their_mean_size": 21.0}}}, {"quantity": "the mean surface stress, in N/m", "methods_and_checks": ["Single points, in VASP unless another code is named, on r²SCAN+rVV10 structures that the learned potential PET-MAD searched, at 0 K with static nuclei. One-shot HSE06 is HSE06's energy and levels on r²SCAN+rVV10's orbitals, without self-consistency. It hasn't been checked against measurements. A search with twice the effort, from another seed, found a lower form, by over 0.02 J/m², in 0 of 40 bare films that keep their phase. The largest gain was 0.00 J/m², or 0% of their mean surface energy. The records give the forms so found, but a film with no such start may have missed as much."], "members": [{"member": "TiO2", "r²SCAN+rVV10": 0.25}, {"member": "SnO2", "r²SCAN+rVV10": 2.97}, {"member": "GeO2", "r²SCAN+rVV10": 1.01}]}]}